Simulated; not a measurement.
{"formula": "ZrCrCo4", "space_group": "F-43m", "property": "magnetocrystalline anisotropy and orbital moments", "method": {"name": "r²SCAN with spin–orbit coupling, by second variation with a local stand-in for r²SCAN's exchange–correlation kernel in the spins' response", "program": "dft", "known_error": "We haven't tested its orbital moments against measurements."}, "notes": ["Orbital moments are means over a site's atoms, within atomic spheres, in second variation, and positive where parallel to the atom's spin.", "The finest k-mesh has 512 points, with 55 empty bands and a smearing of 0.1 eV.", "The remaining notes are on the crystal's structure and ground state.", "r²SCAN puts the magnetic metals Cr, Fe and Co too low in energy beside many of their compounds, so one that has been made can seem unstable, most of all where that element is among its competing phases.", "r²SCAN can give a metal moments that are too large, or that the real one lacks, and can choose the wrong order."], "structure": {"cell": {"a": 6.811}, "sites": [["Zr", "4a", 0, 0, 0], ["Cr", "4c", 0.25, 0.25, 0.25], ["Co", "16e", 0.6248, 0.6248, 0.6248]], "relaxed_in": "r²SCAN", "starting_structure": "a calculated one from the Alexandria database"}, "values": {"anisotropy_constant_MJ_per_m3": null, "spin_magnetisation_T": 1.45, "orbital_moments_μB": {"spins along a": {"Zr": -0.01, "Cr": -0.021, "Co": 0.085}}}, "ground_state": {"method": "r²SCAN", "program": "dft", "energy_above_hull_meV_per_atom": 51, "magnetic_order": "ferromagnetic"}, "notes_on_the_results": {"notes": ["Spin–orbit coupling is added to the collinear state by second variation. In r²SCAN the spin moments within atomic spheres are Zr −0.26, Cr 3.30, Co 1.83 μB.", "The crystal and its order are cubic, so to second order in the coupling no direction is favoured. The fourth-order constant that is left isn't calculated. In a metal it is usually some hundredths of a MJ/m³, but can be much more where an atom has a large orbital moment."]}, "run_times": {"this_property": ["r²SCAN single point with force-theorem magnetic anisotropy (6 atoms, 8×8×8 k-mesh, spin-polarised): 58 s on 4 vCPUs (Intel Xeon)."]}}